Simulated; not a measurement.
{"property": "hyperfine couplings of a paramagnetic defect, as ESR and ENDOR would see them", "host": "monoclinic ZrO₂", "formula": "ZrO2", "defect": "Ga on a site of Zr next to N on a site of O", "symbol": "Ga_Zr–N_O", "charge": 3, "spin_S": "1/2", "lies_on": "site 2 of O's 2 kinds (3 Zr at a mean 2.09 Å in the crystal)", "method": "Every coupling is calculated by DFT, and not measured, in the plane-wave PAW program VASP 6.6.1 (a patched build), with the tensors as in Szász, Hornos, Marsman and Gali (Phys. Rev. B 88, 075202). Each is under its method's name: the screened hybrid HSE06; DD-PBE0, an unscreened hybrid with a share of 1/ε∞ = 0.206 of exact exchange (with ε∞ from r²SCAN in our DFT code); the meta-GGA r²SCAN; or the GGA PBEsol. With less exact exchange a trapped carrier tends to spread further. The cell has 144 sites, on r²SCAN's lattice from our DFT code, with the Γ point alone, a cutoff of 405 eV and the PAW files Ga_d_GW, N, O and Zr_sv_GW. The starting structure and the spin came from an earlier search over sites, shapes and spins, in r²SCAN and HSE06 in our DFT code. HSE06 relaxed it at that spin, aiming at forces under 0.05 eV/Å. Each method was then made self-consistent at that one structure and spin, from HSE06's orbitals. The contact term includes VASP's perturbative term for the core's polarisation at N and O, which VASP finds with a GGA's potential in every method. It leaves out the frozen core's polarisation at Ga and Zr. The calculation is scalar-relativistic, with no spin–orbit coupling, and so has no g shift and no orbital term. It has no vibrations either. Nuclear spins, moments and abundances are from EasySpin's table, after Stone (IAEA INDC(NDS)-0658 and 0650).", "lab_check": "For nuclei other than transition-metal guests' own, the method passed its check against 73 measured couplings of 45 centres: HSE06's median error in a coupling's size was 7%, with 65 within 30%. DD-PBE0's was 7%, r²SCAN's 10% and PBEsol's 19%. HSE06's median error in 16 measured quadrupole couplings' sizes was 8%, and 58 of 71 centres had the point group of their source's model. Signs weren't checked, and many of the measured values were read from abstracts or from others' tables. Another 8 measured centres have no finished calculation.", "known_error": "In tests in HSE06 on a few centres, the largest coupling of the atom with the most spin changed by up to 7% in a cell twice as large (5 centres, in SiC, AlN, Si₃N₄ and HfO₂), by up to 3% with a higher cutoff and finer grids (9 centres), and by under 1% when relaxed further (10). In the first two of those tests, weaker couplings changed by up to 11% and 6%. All of those were at the Γ point. For five more centres in smaller cells of InGaZnO₄, In₂O₃ and ZnO, three of them at a mean-value point, the higher cutoff and finer grids changed none by over 4%. In narrower gaps the spin reaches further, and the errors are larger: for Se⁺ in Si, in PBEsol, 512 sites on a mesh changed the nearest Si's coupling by about 20%, and a weaker one by over a factor of two. Each PAW file was tested on a few small radicals or free ions, against all-electron X2C in PySCF in the same functional, with the coupling's operator by our own code. Each isotope below has VASP's error in a for the worst test with s-like spin, and for the worst with pure p or d spin, whose a comes from polarisation alone, where there was such a test. Those errors are percentages of the all-electron HSE06 value, and a positive one lies on the side away from zero. With p or d spin, much of r²SCAN's and PBEsol's difference from HSE06 in a is this error in the core's treatment, so b and the atoms' spins compare the functionals more fairly. The field gradients weren't tested in that way. Quadrupole couplings of B, Zn, Ga, Ge and In may be somewhat off. Searching 61 defects again, with three times the random moves, found a lower state at 7 of their 183 stable charges (4%).", "definitions": "Couplings are for H = S·A·I, with the state's whole spin S, and include the sign of the isotope's magnetic moment. The isotropic part a is the contact term. The axial part b is half of the dipolar principal value of largest size, so an axial tensor has a + 2b along its axis and a − b across it. At g = 2, 28.0 MHz splits a line by 1 mT. Vzz is the electric field gradient's principal value of largest size, and η is |Vxx − Vyy|/|Vzz|. In the methods other than HSE06, b and Vzz are from the principal values whose axes lie nearest to HSE06's. An atom's spin is the net spin, in electrons, of all the space that is nearer to it than to any other atom, so a vacancy's is shared among its neighbours. The parts by angular momentum are those within its PAW sphere, which misses much of a diffuse orbital and can take in some of a neighbour's. Places are in Å from the defect's middle. They and the axes are in the Cartesian frame of the primitive cell below. A small v is a vacancy.", "notes": ["A small a of Zr is rough, and wasn't used in finding the point group. The couplings were calculated with VASP's fine grid doubled. "], "structure_in_HSE06": {"in_words": "One Ga lies 0.84 Å from a 7-fold site of Zr, with 4 O at 1.86 to 1.97 Å and 1 N at 1.94 Å. One N lies between the sites, with 2 O at 1.29 to 1.35 Å, 1 Ga at 1.94 Å and 1 Zr at 2.79 Å. A 3-fold site of O is empty, 2.73 Å from the Ga and 1.80 Å from the N. Those two atoms are 1.94 Å apart.", "atoms_as_element_x_y_z_spin": ["Ga 1.43 -0.07 0.27 0.02", "N -0.32 -0.77 -0.15 0.54", "O -0.73 -1.64 0.72 0.24", "O -0.42 -1.17 -1.43 0.12", "O 1.42 1.27 1.57 0.00", "O 2.23 -1.38 -0.88 0.01", "O 1.76 1.30 -1.06 0.00", "O 1.76 -1.29 1.78 0.00", "O -3.14 1.31 -0.94 0.01", "Zr -2.41 2.54 0.70 0.00", "Zr -2.00 0.16 -2.18 0.01", "O -1.46 1.55 2.30 0.00", "O -0.65 1.56 -2.67 0.00", "O 4.01 0.83 -0.12 0.00", "O -0.57 3.39 0.81 0.00", "O -3.01 -1.39 -0.83 0.00", "Zr 2.95 2.45 0.60 0.00"]}, "spin_on_all_atoms_by_element": {"HSE06": {"Ga": 0.02, "N": 0.54, "O": 0.41, "Zr": 0.04}, "DD-PBE0": {"Ga": 0.02, "N": 0.53, "O": 0.42, "Zr": 0.04}, "r²SCAN": {"Ga": 0.01, "N": 0.52, "O": 0.42, "Zr": 0.04}, "PBEsol": {"Ga": 0.02, "N": 0.47, "O": 0.45, "Zr": 0.06}}, "isotopes": {"⁶⁹Ga": {"I": "3/2", "γ/2π_MHz/T": 10.248, "Q_barn": 0.171, "natural_abundance_percent": 60.108, "tests_on_radicals": {"with s-like spin": {"all_electron_a_in_HSE06_MHz": 1783, "VASP's_error_percent": {"HSE06": -1, "r²SCAN": -3, "PBEsol": 0}}, "with pure p spin": {"all_electron_a_in_HSE06_MHz": -310, "VASP's_error_percent": {"HSE06": 22, "r²SCAN": 31, "PBEsol": 5}}, "VASP's_error_in_b_in_HSE06_percent": -2}}, "¹⁴N": {"I": "1", "γ/2π_MHz/T": 3.078, "Q_barn": 0.02044, "natural_abundance_percent": 99.632, "tests_on_radicals": {"with s-like spin": {"all_electron_a_in_HSE06_MHz": 127, "VASP's_error_percent": {"HSE06": 2, "r²SCAN": 13, "PBEsol": 5}}, "with pure p spin": {"all_electron_a_in_HSE06_MHz": 26.2, "VASP's_error_percent": {"HSE06": 6, "r²SCAN": 67, "PBEsol": 22}}, "VASP's_error_in_b_in_HSE06_percent": 3}}, "¹⁷O": {"I": "5/2", "γ/2π_MHz/T": -5.774, "Q_barn": -0.0256, "natural_abundance_percent": 0.038, "tests_on_radicals": {"with s-like spin": {"all_electron_a_in_HSE06_MHz": -275, "VASP's_error_percent": {"HSE06": 3, "r²SCAN": 15, "PBEsol": 6}}, "with pure p spin": {"all_electron_a_in_HSE06_MHz": -58.8, "VASP's_error_percent": {"HSE06": 5, "r²SCAN": 69, "PBEsol": 19}}, "VASP's_error_in_b_in_HSE06_percent": 2}}, "⁹¹Zr": {"I": "5/2", "γ/2π_MHz/T": -3.975, "Q_barn": -0.176, "natural_abundance_percent": 11.22, "tests_on_radicals": {"with pure d spin": {"all_electron_a_in_HSE06_MHz": 241, "VASP's_error_percent": {"HSE06": 16, "r²SCAN": 58}}, "with s-like spin": {"all_electron_a_in_HSE06_MHz": -255, "VASP's_error_percent": {"HSE06": -12, "r²SCAN": -9, "PBEsol": -10}}, "VASP's_error_in_b_in_HSE06_percent": 0}}}, "about_the_shells": "No symmetry was imposed on the runs. The approximate point group has those of the crystal's operations that keep the nearby atoms within 0.07 Å (0.2 Å in a flexible network, if its bonds match), and the main spins and their couplings within 15%, in HSE06 or on a mesh if one was run. Spins and tensors are averaged over it, since the supercell and its k-point often have less symmetry than the defect. Where they split like nuclei by more than that, the group found is too low. A shell is the nuclei of one element that lie about as far from the defect's middle and whose principal values match within about 5% of the largest, by symmetry or by chance. Its values are their mean, and its place, neighbours and axis are those of one of them. Only the defect's own atoms, those with the most spin and the most strongly coupled are given, and none that lies nearly as close to the defect's image in the next cell. The values are for one frozen structure, whose spin can be gathered on fewer atoms than ESR finds. A real centre that hops or tunnels between like distortions shows their average, and one on another of the host's sites may differ.", "approximate_point_group": "C1", "shells": [{"nucleus": "⁶⁹Ga", "count": 1, "role": "the defect's own", "place_Å": "1.43 -0.07 0.27", "from_the_nearest_atom_with_the_most_spin_Å": 1.94, "neighbours": "4 O at 1.86 to 1.97 Å and 1 N at 1.94 Å", "spin_on_each_atom": {"HSE06": 0.016, "DD-PBE0": 0.017, "r²SCAN": 0.015, "PBEsol": 0.018}, "spin_in_its_sphere_in_HSE06": {"s": 0.005, "p": 0.012, "d": 0.007}, "isotropic_a_MHz": {"HSE06": 99.0, "DD-PBE0": 103, "r²SCAN": 97.6, "PBEsol": 127}, "axial_b_MHz": {"HSE06": 11.4, "DD-PBE0": 11.5, "r²SCAN": 11.1, "PBEsol": 11.5}, "principal_values_in_HSE06_MHz": [122, 87.9, 87.2], "axis_of_b_in_HSE06": "0.80 0.57 0.20", "quadrupole_coupling_eQVzz/h_MHz": {"HSE06": 30.5, "DD-PBE0": 30.4, "r²SCAN": 29.8, "PBEsol": 29.1}, "η_in_HSE06": 0.86}, {"nucleus": "¹⁴N", "count": 1, "role": "the defect's own and the one with the most spin in HSE06", "place_Å": "-0.32 -0.77 -0.15", "neighbours": "2 O at 1.29 to 1.35 Å, 1 Ga at 1.94 Å and 1 Zr at 2.79 Å", "spin_on_each_atom": {"HSE06": 0.536, "DD-PBE0": 0.527, "r²SCAN": 0.518, "PBEsol": 0.471}, "spin_in_its_sphere_in_HSE06": {"s": 0.021, "p": 0.377}, "isotropic_a_MHz": {"HSE06": 43.0, "DD-PBE0": 40.1, "r²SCAN": 53.4, "PBEsol": 27.0}, "core's_part_of_a_in_HSE06_MHz": -31.5, "axial_b_MHz": {"HSE06": 32.3, "DD-PBE0": 31.7, "r²SCAN": 31.9, "PBEsol": 27.5}, "principal_values_in_HSE06_MHz": [108, 11.2, 10.3], "axis_of_b_in_HSE06": "0.85 -0.52 0.02", "quadrupole_coupling_eQVzz/h_MHz": {"HSE06": 4.44, "DD-PBE0": 4.45, "r²SCAN": 4.5, "PBEsol": 4.34}, "η_in_HSE06": 0.33}, {"nucleus": "¹⁷O", "count": 1, "place_Å": "-0.73 -1.64 0.72", "from_the_nearest_atom_with_the_most_spin_Å": 1.29, "neighbours": "1 N at 1.29 Å and 2 Zr at 2.18 to 2.43 Å", "spin_on_each_atom": {"HSE06": 0.243, "DD-PBE0": 0.244, "r²SCAN": 0.238, "PBEsol": 0.241}, "spin_in_its_sphere_in_HSE06": {"s": 0.004, "p": 0.192}, "isotropic_a_MHz": {"HSE06": -24.2, "DD-PBE0": -21.5, "r²SCAN": -34.2, "PBEsol": -9.87}, "core's_part_of_a_in_HSE06_MHz": 34.7, "axial_b_MHz": {"HSE06": -43.5, "DD-PBE0": -43.2, "r²SCAN": -42.2, "PBEsol": -40.3}, "principal_values_in_HSE06_MHz": [-111, 20.3, 18.2], "axis_of_b_in_HSE06": "0.82 -0.57 -0.07", "quadrupole_coupling_eQVzz/h_MHz": {"HSE06": -11.6, "DD-PBE0": -11.5, "r²SCAN": -11.5, "PBEsol": -10.9}, "η_in_HSE06": 0.54}, {"nucleus": "¹⁷O", "count": 1, "place_Å": "-0.42 -1.17 -1.43", "from_the_nearest_atom_with_the_most_spin_Å": 1.35, "neighbours": "1 N at 1.35 Å and 2 Zr at 2.19 to 2.31 Å", "spin_on_each_atom": {"HSE06": 0.117, "DD-PBE0": 0.119, "r²SCAN": 0.122, "PBEsol": 0.128}, "spin_in_its_sphere_in_HSE06": {"s": 0.002, "p": 0.085}, "isotropic_a_MHz": {"HSE06": -11.7, "DD-PBE0": -10.8, "r²SCAN": -18.9, "PBEsol": -6.62}, "core's_part_of_a_in_HSE06_MHz": 15.7, "axial_b_MHz": {"HSE06": -22.1, "DD-PBE0": -22.1, "r²SCAN": -22.5, "PBEsol": -21.7}, "principal_values_in_HSE06_MHz": [-55.9, 11.6, 9.17], "axis_of_b_in_HSE06": "0.84 -0.51 -0.17", "quadrupole_coupling_eQVzz/h_MHz": {"HSE06": -12.9, "DD-PBE0": -12.7, "r²SCAN": -12.6, "PBEsol": -11.9}, "η_in_HSE06": 0.55}, {"nucleus": "⁹¹Zr", "count": 1, "place_Å": "1.13 -2.50 -2.51", "from_the_nearest_atom_with_the_most_spin_Å": 3.26, "neighbours": "7 O at 2.07 to 2.31 Å", "spin_on_each_atom": {"HSE06": 0.012, "DD-PBE0": 0.012, "r²SCAN": 0.013, "PBEsol": 0.015}, "spin_in_its_sphere_in_HSE06": {"s": 0.003, "p": 0.002, "d": 0.006}, "isotropic_a_MHz": {"HSE06": -17.4, "DD-PBE0": -17.4, "r²SCAN": -17.6, "PBEsol": -19.5}, "axial_b_MHz": {"HSE06": -3.25, "DD-PBE0": -3.33, "r²SCAN": -3.4, "PBEsol": -3.81}, "principal_values_in_HSE06_MHz": [-23.9, -14.4, -14.0], "axis_of_b_in_HSE06": "0.68 -0.55 -0.49", "quadrupole_coupling_eQVzz/h_MHz": {"HSE06": -45.8, "DD-PBE0": -45.7, "r²SCAN": -44.6, "PBEsol": -44.9}, "η_in_HSE06": 0.13}, {"nucleus": "⁹¹Zr", "count": 1, "place_Å": "-2.00 0.16 -2.18", "from_the_nearest_atom_with_the_most_spin_Å": 2.79, "neighbours": "6 O at 2.00 to 2.29 Å and 1 N at 2.79 Å", "spin_on_each_atom": {"HSE06": 0.015, "DD-PBE0": 0.016, "r²SCAN": 0.018, "PBEsol": 0.025}, "spin_in_its_sphere_in_HSE06": {"d": 0.009}, "isotropic_a_MHz": {"HSE06": 6.93, "DD-PBE0": 6.7, "r²SCAN": 5.95, "PBEsol": 4.74}, "axial_b_MHz": {"HSE06": -2.12, "DD-PBE0": -2.15, "r²SCAN": -2.13, "PBEsol": -2.38}, "principal_values_in_HSE06_MHz": [9.64, 8.44, 2.69], "axis_of_b_in_HSE06": "-0.38 0.79 0.48", "quadrupole_coupling_eQVzz/h_MHz": {"HSE06": 57.7, "DD-PBE0": 57.6, "r²SCAN": 57.3, "PBEsol": 56.2}, "η_in_HSE06": 0.32}, {"nucleus": "¹⁷O", "count": 1, "place_Å": "2.23 -1.38 -0.88", "from_the_nearest_atom_with_the_most_spin_Å": 2.72, "neighbours": "1 Ga at 1.91 Å and 3 Zr at 2.21 to 2.29 Å", "spin_on_each_atom": {"HSE06": 0.013, "DD-PBE0": 0.013, "r²SCAN": 0.015, "PBEsol": 0.016}, "spin_in_its_sphere_in_HSE06": {"p": 0.01}, "isotropic_a_MHz": {"HSE06": -2.29, "DD-PBE0": -2.21, "r²SCAN": -2.83, "PBEsol": -2.0}, "core's_part_of_a_in_HSE06_MHz": 1.73, "axial_b_MHz": {"HSE06": -2.37, "DD-PBE0": -2.4, "r²SCAN": -2.62, "PBEsol": -2.55}, "principal_values_in_HSE06_MHz": [-7.04, 0.17, 0.0], "axis_of_b_in_HSE06": "0.76 -0.39 -0.52", "quadrupole_coupling_eQVzz/h_MHz": {"HSE06": -2.17, "DD-PBE0": -2.17, "r²SCAN": -2.13, "PBEsol": -2.13}, "η_in_HSE06": 0.37}, {"nucleus": "⁹¹Zr", "count": 1, "place_Å": "0.22 -2.43 2.82", "from_the_nearest_atom_with_the_most_spin_Å": 3.44, "neighbours": "7 O at 2.03 to 2.43 Å", "spin_on_each_atom": {"HSE06": 0.005, "DD-PBE0": 0.005, "r²SCAN": 0.005, "PBEsol": 0.006}, "spin_in_its_sphere_in_HSE06": {"s": 0.001, "p": 0.001, "d": 0.002}, "isotropic_a_MHz": {"HSE06": -4.05, "DD-PBE0": -4.06, "r²SCAN": -3.7, "PBEsol": -4.64}, "axial_b_MHz": {"HSE06": -1.12, "DD-PBE0": -1.15, "r²SCAN": -1.15, "PBEsol": -1.32}, "principal_values_in_HSE06_MHz": [-6.28, -3.0, -2.87], "axis_of_b_in_HSE06": "0.47 -0.22 0.85", "quadrupole_coupling_eQVzz/h_MHz": {"HSE06": -44.3, "DD-PBE0": -44.2, "r²SCAN": -43.5, "PBEsol": -43.3}, "η_in_HSE06": 0.5}], "agreement_between_methods": {"about": "Each is against HSE06. The overlap is 1 − Σ|s − s′|/Σ(|s| + |s′|) over all atoms, and is 1 where their spins are the same. The counts and the mean are over the shells above that have a principal value of 5 MHz or more in HSE06, and the mean is of the changes' sizes, in the principal value whose axis lies nearest to that of HSE06's largest. DD-PBE0 has nearly HSE06's share of exact exchange in this host, so their agreement is little test.", "DD-PBE0": {"overlap_of_the_atoms'_spins": 0.99, "shells_with_the_same_sign_of_a": "8 of 8", "same_strongest_shell": true, "mean_change_in_the_largest_principal_value_percent": 2}, "r²SCAN": {"overlap_of_the_atoms'_spins": 0.98, "shells_with_the_same_sign_of_a": "8 of 8", "same_strongest_shell": true, "mean_change_in_the_largest_principal_value_percent": 8}, "PBEsol": {"overlap_of_the_atoms'_spins": 0.93, "shells_with_the_same_sign_of_a": "8 of 8", "same_strongest_shell": true, "mean_change_in_the_largest_principal_value_percent": 16}}, "host_crystal": {"space_group": "P2_1/c", "primitive_cell_Å": ["5.1534 0.0000 -0.0098", "0.0000 5.2249 0.0000", "-0.8617 0.0000 5.2606"], "supercell_matrix": [[-1, -2, -1], [1, -2, 1], [-2, 1, 1]], "nearest_image_Å": 12.5}, "run_times": ["a rough start in PBEsol or PBEsol+U, an HSE06 relaxation, and the couplings in HSE06 and then in the three other methods, in VASP (144 atoms): 13,573 s on 16 vCPUs (AMD EPYC)."]}